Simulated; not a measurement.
{"formula": "InGa3Bi", "space_group": "C2/m", "property": "relaxed structure and formation energy", "method": {"name": "r²SCAN", "program": "dft", "known_error": "On compounds other than oxides and halides in our tests, it missed measured formation enthalpies by 0.06 eV per atom and volumes by 1.6% on average. Its competing phases and elements may have used any of our builds. Put on one zero, their energies agreed within 0.13 meV per atom in nine of ten, but about one magnetic run in fifty ended in another state."}, "notes": ["The values with spin–orbit coupling rest on a further run, with no atom moved. All the others leave it out.", "The hull is built from a list of measured and predicted phases of these elements, in the same method. Most of those were relaxed by a learned potential and then loosely by DFT, which in a few left the potential's cell as it was.", "Without spin–orbit coupling, which lowers free atoms of Tl, Pb, Bi and Po, the cohesive energy is too high.", "The states at the Fermi level are averaged over about 0.1 eV.", "A label such as Ga1 counts that element's sites, in the structure's order.", "The formation energy is relative to tetragonal In, α-Ga and rhombohedral Bi.", "Our list of phases has no other structure of this formula, so none was compared."], "caution": "Some of these results are doubtful; see the notes after them.", "structure": {"cell": {"a": 16.373, "b": 4.609, "c": 6.666, "beta": 109.05}, "sites": [["In", "4i", 0.0766, 0, 0.3818], ["Ga", "4i", 0.1713, 0, 0.0528], ["Ga", "4i", 0.2467, 0, 0.7696], ["Ga", "4i", 0.3052, 0, 0.4427], ["Bi", "4i", 0.4402, 0, 0.1372]], "relaxed_in": "r²SCAN", "before_relaxation": {"source": "a calculated one from the Alexandria database", "space_group": "C2/m", "cell": {"a": 12.353, "b": 5.422, "c": 7.645, "beta": 108.56}, "sites": [["In", "4i", 0.0586, 0, 0.3478], ["Ga", "4i", 0.1622, 0, 0.0594], ["Ga", "4i", 0.2272, 0, 0.7475], ["Ga", "4i", 0.3284, 0, 0.4751], ["Bi", "4i", 0.4268, 0, 0.1518]]}}, "values": {"formation_energy_eV_per_atom": 0.101, "energy_above_hull_meV_per_atom": 136, "cohesive_energy_eV_per_atom": 2.54, "band_gap_eV": 0.0, "states_at_fermi_level_per_eV_per_atom": 0.37, "unenhanced_sommerfeld_coefficient_mJ_per_K2_per_mol_of_atoms": 0.87, "density_g_per_cm3": 7.45, "volume_Å3_per_atom": 23.77, "magnetic_order": "none", "formation_energy_with_spin_orbit_eV_per_atom": 0.106, "band_gap_with_spin_orbit_eV": 0.0, "states_at_fermi_level_with_spin_orbit_per_eV_per_atom": 0.38, "dimensions_of_bonding": 3, "is_polar": false, "nearest_neighbours_Å": {"Ga–Ga": 2.57, "Ga–Bi": 2.96, "In–Ga": 2.99}, "neighbours": {"In": "4 Ga (2 at 2.99, 1 at 3.07 and 1 at 3.12 Å), 2 Bi at 3.25 Å and 1 In at 3.37 Å", "Ga1": "4 Ga (1 at 2.57, 2 at 2.73 and 1 at 2.80 Å), 2 Bi at 2.96 Å and 1 In at 3.07 Å", "Ga2": "6 Ga at 2.57 to 2.73 Å, 1 In at 3.12 Å and 1 Bi at 3.31 Å", "Ga3": "6 Ga (4 at 2.65 to 2.80 and 2 at 3.17 Å), 2 In at 2.99 Å and 1 Bi at 3.46 Å", "Bi": "4 Ga (2 at 2.96, 1 at 3.31 and 1 at 3.46 Å), 1 Bi at 3.09 Å and 2 In at 3.25 Å"}, "lowest_mixture_of_other_formulas": [{"formula": "Ga", "share_of_atoms": 0.6}, {"formula": "InBi", "space_group": "F-43m", "share_of_atoms": 0.4, "formation_energy_eV_per_atom": -0.087, "structure_is_from": "the Materials Project"}], "energy_above_that_mixture_meV_per_atom": 136}, "notes_on_the_results": {"notes": ["DFT reaches this structure both by itself and after a learned potential has taken the relaxation's first steps. No distortion of lower symmetry was looked for, except any that an order of spins or orbitals brings, so the crystal may be unstable against one.", "The crystal's relaxation moved far from the starting structure.", "The InBi in the mixture lies 63 meV per atom below a measured form, which is in space group P4/nmm (COD 9008957).", "No moments survive from a start with parallel spins."]}, "run_times": {"relaxation_and_ground_state": ["The learned potential PET-MAD, first guess at the structure, which DFT may not use (10 atoms): 23 s on 4 vCPUs (AMD EPYC).", "r²SCAN single point, 3 runs (10 atoms): from 14 s (36 k-points, spin-polarised) to 17 s (48 k-points, spin-polarised) on 4 vCPUs, summing to 47 s.", "r²SCAN single point, 2 runs (10 atoms): 8 s (144 k-points, spin-polarised, light settings) and 11 s (432 k-points) on 16 vCPUs.", "r²SCAN relaxation, 6 runs (10 atoms): from 11 s (72 k-points, 6 steps) to 31 s (200 k-points, 14 steps) on 16 vCPUs, summing to 2.0 min.", "r²SCAN single point with band energies (10 atoms, 200 k-points, bands at 278 k-points): 17 s on 16 vCPUs (Intel Xeon).", "r²SCAN single point with density of states (10 atoms, 100 k-points, 800-point k-mesh for the density of states): 13 s on 16 vCPUs (AMD EPYC).", "r²SCAN+SOC single point with density of states (10 atoms, 100 k-points, 800-point k-mesh for the density of states): 50 s on 16 vCPUs (Intel Xeon).", "Together these used 63 vCPU-minutes."]}}